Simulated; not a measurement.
{"formula": "Ba2Ni3", "space_group": "P-3m1", "property": "orbital make-up of the electronic states", "method": {"name": "r²SCAN+rVV10, with Löwdin's projections of the states", "program": "our DFT code", "known_error": "In our tests on 61 crystals, our DFT code and VASP agreed within 0.05 eV on a centre and 1 point on a share nine times in ten, but another choice of orbitals often changes a share by 10 to 60% of itself, and typically moves a centre by 0.1 eV, or by 0.3 for an early metal's d and 0.7 for a metal's p."}, "notes": ["Our DFT code projects the states on free atoms' orbitals, made orthogonal by Löwdin's method, and our own script averages over energy, so counts and shares are approximate.", "A shell's centre is the mean energy of the middle 80% of its filled states, over all its element's atoms, and its marks are the means around their 10% and 90% points. Its count includes its share of the bonds, so a formally empty shell has one too.", "Energies are from the Fermi level, and states are counted down to −12 eV, or −17 for Ba 5p. A shell may have gaps between its marks, so its centre is a mean and needn't be a level. Weight in a distant band can pull a mark far out, and the centre too.", "Densities of states are of both spins, and are converged to about 5%, except beside narrow peaks and in dips. Those at the Fermi level are averaged over about 0.1 eV, so beside a steep edge they take in its tail.", "The rest of the states lies in shells that aren't named, such as most elements' outer s, or in no orbital, as between the atoms. Most metals' empty p shells aren't projected on, so their neighbours' counts and shares take in part of that weight.", "The empty d shell of Ba is projected on for the shares, and not for the counts.", "The d shell of Ba is wide enough to take in part of the neighbours' states, so its weight at the Fermi level can be too high.", "These states are calculated without spin–orbit coupling, which would split Ba 5p."], "caution": "The crystal's structure or ground state is in some doubt; see the notes after the results.", "values": {"filled_shells": {"Ba 5p": {"electrons_per_atom": 6.0, "centre_eV": -14.15, "lower_mark_eV": -14.5, "upper_mark_eV": -13.9}, "Ni 3d": {"electrons_per_atom": 9.0, "centre_eV": -1.78, "lower_mark_eV": -3.2, "upper_mark_eV": -0.6}}, "states_at_the_fermi_level_per_eV_per_atom": 0.75, "mean_states_per_eV_per_atom_in_ranges_from_the_fermi_level": {"−1.5 to 0 eV": 1.64, "−0.3 to 0 eV": 0.74, "0 to 0.3 eV": 0.7, "0 to 1.5 eV": 0.95}, "shares_at_the_fermi_level_percent": {"Ni 3d": 56, "Ba 5d": 27, "the rest": 16}, "states_at_the_fermi_level_per_eV_per_atom_of_its_element": {"Ba 5d": 0.51, "Ni 3d": 0.71}}, "structure": {"cell": {"a": 4.142, "c": 9.151}, "sites": [["Ba", "2d", "1/3", "2/3", 0.2684], ["Ni", "1a", 0, 0, 0], ["Ni", "2d", "1/3", "2/3", 0.9695]], "relaxed_in": "r²SCAN+rVV10", "starting_structure": "a calculated one from the Open Quantum Materials Database"}, "ground_state": {"method": "r²SCAN+rVV10", "program": "our DFT code", "energy_above_hull_meV_per_atom": 0, "magnetic_order": "ferromagnetic", "kind_of_order_is_decided_in_this_method": false}, "notes_on_the_results": {"notes": ["Within 1.5 eV of the Fermi level the density of states, per eV and atom and averaged over about 0.1 eV, is highest (2.44) at the lower end of that range. Within 1.5 eV of the Fermi level it is lowest (0.65) at +1.30 eV.", "The remaining notes are on the crystal's structure and ground state.", "The magnetic order is undecided, since the lowest states are too close to rank with confidence. DFT often gives a metal weak moments that the real one lacks, so this one's may not be real."]}, "run_times": {"this_property": ["Our DFT code, r²SCAN+rVV10 single point with density of states, 2 runs (5 atoms, 400 k-points, 2,268-point k-mesh for the density of states, spin-polarised): 30 to 32 s each on 16 vCPUs (AMD EPYC).", "Of these, the runs added for the analysis of the shells (methods run: r²SCAN+rVV10) used 8.0 vCPU-minutes.", "Of these, the runs added for the analysis of the Fermi level (methods run: r²SCAN+rVV10) used 8.5 vCPU-minutes.", "A calculation may also rest on runs that weren't added for it."]}}